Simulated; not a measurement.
{"formula": "KYCrCl6", "space_group": "C2/c", "property": "magnetic ground state among collinear orders", "method": {"name": "r²SCAN+U+rVV10 (U = 1 eV on Cr)", "program": "dft", "known_error": "On oxides and halides with a U in our tests, it told rightly whether a magnet has a net moment or is an antiferromagnet in 158 of 184, missed measured ordered moments by 0.3 μB on average, and gave an order to 10 of 11 that really have none. Its competing phases and elements may have used any of our builds. Put on one zero, their energies agreed within 0.13 meV per atom in nine of ten, but about one magnetic run in fifty ended in another state."}, "notes": ["The moments are spins alone, and a site's is that within a sphere whose radius is about 0.4 of its atom's shortest bond.", "In our tests on five chlorides and bromides, the gap in r²SCAN with a U was up to 1.5 eV too narrow.", "With a U, an order of the d orbitals can distort a crystal far more than it really does."], "caution": "Some of these results are doubtful; see the notes after them.", "structure": {"cell": {"a": 6.854, "b": 11.263, "c": 13.393, "beta": 92.72}, "sites": [["K", "4a", 0, 0, 0], ["Y", "4e", 0, 0.3332, 0.25], ["Cr", "4e", 0, 0.6728, 0.25], ["Cl", "8f", 0.1287, 0.4816, 0.8595], ["Cl", "8f", 0.1742, 0.1785, 0.8515], ["Cl", "8f", 0.1844, 0.1888, 0.3701]], "relaxed_in": "r²SCAN+U+rVV10 (U = 1 eV on Cr)", "starting_structure": "a calculated one from the Alexandria database"}, "values": {"magnetic_order": "ferromagnetic", "kind_of_order_is_decided_in_this_method": false, "net_moment_μB_per_formula_unit": 4.0, "magnetisation_T": 0.18, "site_moments_μB": {"Cr": 3.46}, "list_of_orders": [{"order": "spins opposed in none of the Cr–Cr pairs at 6.59 Å and half at 7.58 Å", "energy_meV_per_magnetic_atom": 0.0}, {"order": "spins opposed in none of the Cr–Cr pairs at 6.59 Å and all at 7.58 Å", "energy_meV_per_magnetic_atom": 0.0}, {"order": "parallel spins", "energy_meV_per_magnetic_atom": 0}, {"order": "spins opposed in half of the Cr–Cr pairs at 6.59 Å and half at 7.58 Å", "energy_meV_per_magnetic_atom": 0.1}, {"order": "spins opposed in all of the Cr–Cr pairs at 6.59 Å and all at 7.58 Å", "energy_meV_per_magnetic_atom": 0.4}]}, "ground_state": {"method": "r²SCAN+U+rVV10", "program": "dft", "energy_above_hull_meV_per_atom": 33}, "notes_on_the_results": {"notes": ["By their coarse meshes of k-points, the list's energies can be several meV off.", "The lowest orders that were compared lie within 1 meV per magnetic atom of each other, so in this method the crystal would order only below about 10 K, if at all, unless other pairs of spins couple more strongly.", "The crystal's relaxation began in space group P-31c with 18 atoms in the primitive cell, and didn't keep that symmetry.", "The magnetic order is undecided, since the lowest states are too close to rank with confidence. One of them has opposed spins and no net moment, and the values are for another.", "This is the lowest state found from nine collinear starts. The list's distances and energies, per Cr, are from rougher runs with fewer k-points, on the structure relaxed from parallel spins. In the rougher runs, an opposed order at +0.4 meV per Cr has a gap in r²SCAN+U+rVV10 that is 0.05 eV wider than parallel spins'. The list leaves out further states, from +0.1 up.", "The electrons with a U may settle in several states, and this is the lowest that a search found in this cell. The orbitals with a U have less symmetry than the starting structure, and the atoms were free to follow. A run that starts from free atoms' orbitals, with high parallel spins, ends instead in a metal. That lies 26 meV per atom above the lowest state that a search of the orbitals finds, with both on a starting guess that a learned potential had relaxed and DFT hadn't."]}}